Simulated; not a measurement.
{"formula": "Ca2GeO4", "space_group": "I4/mmm", "property": "Raman spectrum", "method": {"name": "harmonic modes at Γ, from force constants, Born charges and Raman tensors by perturbation theory in r²SCAN, with Placzek's formula for a powder's areas at 532 nm and 300 K, off resonance", "program": "The DFT code, with our own scripts for the modes, their symmetries and their areas", "known_error": "In our tests on 40 insulators, half of 110 measured Raman lines were met within 1.4%, and nine in ten within 7%; the line of largest area was the one that is measured strongest in 8 of 10 crystals (whose spectra we took from memory), and no efficiency was set against a measured one."}, "notes": ["Strongest means of largest area. Widths aren't calculated, and a narrow line may stand taller.", "Wavevectors q are in the reciprocal axes of the conventional cell.", "The remaining notes are on the crystal's structure and ground state.", "A real form can lie above another if it is made at high pressure or temperature. DFT can also misrank two forms, as r²SCAN puts rutile above anatase, and hcp Co above bcc.", "The gap in r²SCAN is typically 20 to 30% too narrow, by our tests."], "caution": "Some of these results are doubtful; see the notes after them.", "values": {"lines_allowed_by_symmetry": 4, "strongest_line_cm-1": 626, "strongest_line_percent_of_area": 76, "strongest_line_efficiency_1e-9_per_cm_per_sr": 66, "total_efficiency_1e-9_per_cm_per_sr": 87, "lines": [{"frequency_cm-1": 155, "symmetry": "Eg", "area_percent_of_strongest": 12, "kinetic_energy_and_motion": "Ca 97%"}, {"frequency_cm-1": 326, "symmetry": "A1g", "area_percent_of_strongest": 19, "kinetic_energy_and_motion": "Ca 100%"}, {"frequency_cm-1": 626, "symmetry": "A1g", "area_percent_of_strongest": 100, "kinetic_energy_and_motion": "O 100%; stretches Ge–O"}], "other_lines_cm-1": [310], "optical_modes_by_where_symmetry_allows_them": {"Raman": "2A1g + 2Eg", "infrared": "3A2u + 4Eu", "neither Raman nor infrared": "B2u"}, "mean_electronic_permittivity": 3.68}, "structure": {"cell": {"a": 3.73, "c": 11.706}, "sites": [["Ca", "4e", 0, 0, 0.3543], ["Ge", "2a", 0, 0, 0], ["O", "4c", 0, 0.5, 0], ["O", "4e", 0, 0, 0.1614]], "relaxed_in": "r²SCAN", "starting_structure": "a calculated one from the Materials Project"}, "ground_state": {"method": "r²SCAN", "program": "dft", "energy_above_hull_meV_per_atom": 99, "magnetic_order": "none"}, "notes_on_the_results": {"notes": ["Of the 4 lines, 3 are described in full. What is described has about 99% of the area, and takes in every line that has 3% of the strongest one's area or more.", "Its harmonic spectrum, by frozen waves, has a mode of 109i cm⁻¹ at q = (1/2, 1/2, 0), so the crystal may distort at 0 K, and all of this is for the undistorted structure.", "The remaining notes are on the crystal's structure and ground state.", "The crystal lies 99 meV per atom above another structure of this formula, a measured one (COD 2104154) in space group Pnma."]}, "run_times": {"this_property": ["r²SCAN DFPT Γ-point phonons, permittivity and Born charges with their ground state (7 atoms, 100 k-points, 240-point k-mesh for the field's response in a reduced basis): 3.9 min on 4 vCPUs (AMD EPYC).", "r²SCAN DFPT Raman tensors and χ⁽²⁾ with their ground state (7 atoms, 5×5×5 k-mesh, 640-point k-mesh for the field's response in a reduced basis): 11 min on 16 vCPUs (AMD EPYC).", "Together these used 3.3 vCPU-hours."]}}